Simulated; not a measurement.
{"formula": "Zn6O(BO3)3(OH)", "space_group": "R3c", "property": "effective masses", "method": {"name": "r²SCAN without spin–orbit coupling or phonons, as the bare bands' conductivity masses, averaged over each edge's carriers at 300 K", "program": "The DFT code and BoltzTraP2 26.3.1", "known_error": "We have no test on bands as narrow as its holes', whose masses depend strongly on the functional, and whose real carriers often hop as small polarons, while in our tests the electrons' masses of 12 semiconductors were 8% off HSE06's."}, "notes": ["A carrier's mass is the harmonic mean over directions.", "The distance to the next band is the least at one k-point, among the states within 0.1 eV of the edge.", "Coordinates of k are in the reciprocal axes of the conventional cell.", "The remaining notes are on the crystal's structure and ground state.", "The gap in r²SCAN is typically 20 to 30% too narrow, by our tests."], "values": {"electron_mass_mₑ": 0.45, "electron_masses_by_direction_mₑ": {"in the ab plane": 0.46, "along c": 0.44}, "electron_density_of_states_mass_mₑ": 0.45, "effective_density_of_conduction_states_at_300_K_per_cm3": 7.5e+18, "conduction_bottom_at": "Γ", "distance_to_the_next_conduction_band_eV": 2.0, "hole_mass_mₑ": 3.2, "hole_masses_by_direction_mₑ": {"in the ab plane": 4.2, "along c": 2.2}, "hole_density_of_states_mass_mₑ": 8.6, "effective_density_of_valence_states_at_300_K_per_cm3": 6.3e+20, "valence_top_at": "near k = (0.21, 0.21, 0)", "distance_to_the_next_valence_band_eV": 0.0}, "structure": {"cell": {"a": 8.151, "c": 26.158}, "sites": [["Zn", "18b", 0.0544, 0.4997, 0], ["Zn", "18b", 0.1722, 0.3967, 0.1095], ["H", "6a", 0, 0, 0.3817], ["B", "18b", 0.145, 0.3333, 0.2214], ["O", "6a", 0, 0, 0.341], ["O", "6a", 0, 0, 0.4353], ["O", "18b", -0.0009, 0.3525, 0.3882], ["O", "18b", 0.0186, 0.4038, 0.8427], ["O", "18b", 0.068, 0.3497, 0.2666]], "relaxed_in": "r²SCAN", "starting_structure": "a calculated one from the Materials Project"}, "ground_state": {"method": "r²SCAN", "program": "dft", "energy_above_hull_meV_per_atom": 12, "magnetic_order": "none"}, "run_times": {"this_property": ["r²SCAN single point with band energies, 6 runs (42 atoms, 25 k-points): from 9 s (bands at 19 k-points) to 3.8 min (bands at 320 k-points) on 16 vCPUs, summing to 9.3 min.", "r²SCAN single point with band energies (42 atoms, 25 k-points, bands at 1 k-point): 10 s on 4 vCPUs (AMD EPYC).", "BoltzTraP2, band interpolation and Boltzmann transport (42 atoms, 8 bands, 371 irreducible k-points): 10 s on 4 vCPUs (AMD EPYC).", "Together these used 2.5 vCPU-hours."]}}